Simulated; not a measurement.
{"formula": "Sr2CoTeO6", "space_group": "P-1", "property": "infrared spectrum", "method": {"name": "r²SCAN+U (U = 2.3 eV on Co), from the harmonic vibrations at Γ and the Born charges, with those charges from Berry phases, and with the electronic permittivity in HSE06", "program": "dft", "known_error": "In our tests of r²SCAN on 200 measured infrared and Raman lines of 41 crystals, half of the frequencies were within 1.6% and nine in ten within 7%, soft ones worst, but no intensity was compared with a measurement; none of those tests was on a magnet."}, "notes": ["In our tests HSE06's electronic permittivity was 5% below the measured one in MnO, and 7 to 25% below PBEsol+U's in four oxides.", "By symmetry, the optical modes are 12Ag, seen in Raman spectra alone; and 15Au, seen in infrared spectra alone.", "Only a few kinds of bond are examined in naming a mode's motion, so it may also stretch others.", "The lines are at their harmonic, transverse frequencies. Stability away from Γ wasn't calculated. Intensities are areas, averaged over directions and for a mole of the formula as it's written. A relative one has the largest as 100, and is null where symmetry forbids the line. Only the main shares of the kinetic energy are given.", "The values leave out spin–orbit coupling.", "The remaining notes are on the crystal's structure and ground state.", "In our tests on oxides, the gap in r²SCAN with a U missed measured ones by 0.5 eV on average, and was about as often too wide as too narrow.", "r²SCAN+U can choose the wrong magnetic order, or give one to a crystal that really has none.", "With a U, an order of the d orbitals can distort a crystal far more than it really does."], "caution": "Some of these results are doubtful; see the notes after them.", "values": {"infrared_active_lines": 15, "strongest_line_cm-1": 638, "its_intensity_km_per_mol": 907, "total_intensity_km_per_mol": 6573, "highest_polar_longitudinal_frequency_cm-1": 747, "lines": [{"frequency_cm-1": 51, "symmetry": "Ag", "relative_intensity": null, "raman_active": true, "kinetic_energy": "O 93%"}, {"frequency_cm-1": 61, "symmetry": "Ag", "relative_intensity": null, "raman_active": true, "kinetic_energy": "O 91%"}, {"frequency_cm-1": 129, "symmetry": "Ag", "relative_intensity": null, "raman_active": true, "kinetic_energy": "Sr 99%"}, {"frequency_cm-1": 130, "symmetry": "Au", "relative_intensity": 43, "raman_active": false, "kinetic_energy": "Sr 59%, O 22%, Te 16%"}, {"frequency_cm-1": 149, "symmetry": "Au", "relative_intensity": 24, "raman_active": false, "kinetic_energy": "Sr 60%, Te 16%, O 16%"}, {"frequency_cm-1": 150, "symmetry": "Ag", "relative_intensity": null, "raman_active": true, "kinetic_energy": "Sr 91%"}, {"frequency_cm-1": 154, "symmetry": "Ag", "relative_intensity": null, "raman_active": true, "kinetic_energy": "Sr 85%"}, {"frequency_cm-1": 161, "symmetry": "Au", "relative_intensity": 18, "raman_active": false, "kinetic_energy": "Sr 60%, Te 17%"}, {"frequency_cm-1": 197, "symmetry": "Ag", "relative_intensity": null, "raman_active": true, "kinetic_energy": "O 91%"}, {"frequency_cm-1": 211, "symmetry": "Au", "relative_intensity": 40, "raman_active": false, "kinetic_energy": "Co 77%, O 20%"}, {"frequency_cm-1": 220, "symmetry": "Au", "relative_intensity": 42, "raman_active": false, "kinetic_energy": "Co 67%, O 29%"}, {"frequency_cm-1": 225, "symmetry": "Au", "relative_intensity": 46, "raman_active": false, "kinetic_energy": "Co 63%, O 32%"}, {"frequency_cm-1": 259, "symmetry": "Au", "relative_intensity": 7, "raman_active": false, "kinetic_energy": "O 82%"}, {"frequency_cm-1": 273, "symmetry": "Au", "relative_intensity": 3, "raman_active": false, "kinetic_energy": "O 86%"}, {"frequency_cm-1": 323, "symmetry": "Au", "relative_intensity": 0, "raman_active": false, "kinetic_energy": "O 93%"}, {"frequency_cm-1": 355, "symmetry": "Au", "relative_intensity": 57, "raman_active": false, "kinetic_energy": "O 52%, Te 44%"}, {"frequency_cm-1": 370, "symmetry": "Au", "relative_intensity": 75, "raman_active": false, "kinetic_energy": "O 57%, Te 39%"}, {"frequency_cm-1": 381, "symmetry": "Au", "relative_intensity": 86, "raman_active": false, "kinetic_energy": "O 63%, Te 34%"}, {"frequency_cm-1": 396, "symmetry": "Ag", "relative_intensity": null, "raman_active": true, "kinetic_energy": "O 99%"}, {"frequency_cm-1": 414, "symmetry": "Ag", "relative_intensity": null, "raman_active": true, "kinetic_energy": "O 100%"}, {"frequency_cm-1": 427, "symmetry": "Ag", "relative_intensity": null, "raman_active": true, "kinetic_energy": "O 100%"}, {"frequency_cm-1": 556, "symmetry": "Ag", "relative_intensity": null, "raman_active": true, "kinetic_energy": "O 100%", "motion": "stretches Te–O"}, {"frequency_cm-1": 558, "symmetry": "Ag", "relative_intensity": null, "raman_active": true, "kinetic_energy": "O 100%", "motion": "stretches Te–O"}, {"frequency_cm-1": 638, "symmetry": "Au", "relative_intensity": 100, "raman_active": false, "kinetic_energy": "O 90%", "motion": "stretches Te–O"}, {"frequency_cm-1": 652, "symmetry": "Au", "relative_intensity": 92, "raman_active": false, "kinetic_energy": "O 91%", "motion": "stretches Te–O"}, {"frequency_cm-1": 657, "symmetry": "Au", "relative_intensity": 89, "raman_active": false, "kinetic_energy": "O 92%", "motion": "stretches Te–O"}, {"frequency_cm-1": 730, "symmetry": "Ag", "relative_intensity": null, "raman_active": true, "kinetic_energy": "O 100%", "motion": "stretches Te–O"}]}, "structure": {"cell": {"a": 5.603, "b": 5.613, "c": 5.614, "alpha": 60.35, "beta": 60.73, "gamma": 60.29}, "sites": [["Sr", "2i", 0.2481, 0.2507, 0.2528], ["Co", "1a", 0, 0, 0], ["Te", "1h", 0.5, 0.5, 0.5], ["O", "2i", 0.2196, 0.3017, 0.7203], ["O", "2i", 0.2454, 0.7829, 0.6956], ["O", "2i", 0.3176, 0.7368, 0.2037]], "relaxed_in": "r²SCAN+U (U = 2.3 eV on Co)", "starting_structure": "a calculated one from the Alexandria database"}, "ground_state": {"method": "r²SCAN+U", "program": "dft", "energy_above_hull_meV_per_atom": 0, "magnetic_order": "antiferromagnetic"}, "notes_on_the_results": {"notes": ["The second strongest line, at 652 cm⁻¹, is 92% as strong as the strongest, so a small error could make them change places.", "The Born charges, as means over directions and each element's atoms, are 2.54 for Sr, 2.58 for Co, 5.02 for Te and −2.11 for O. A line's dipole needn't follow from the mean Born charges, since their principal values run from −2.91 to −1.68 for O.", "The remaining notes are on the crystal's structure and ground state.", "The crystal's relaxation began in space group C2/m with 10 atoms in the primitive cell, and didn't keep that symmetry."]}, "run_times": {"this_property": ["r²SCAN+U finite-difference Γ-point phonons with their ground state (20 atoms, 64 k-points, spin-polarised): 24 min on 16 vCPUs (Intel Xeon).", "r²SCAN+U single point with Berry-phase polarisation, 31 runs (20 atoms, 100 k-points, spin-polarised): 39 s to 1.7 min each on 16 vCPUs, summing to 30 min.", "HSE06 single point (20 atoms, 24 k-points, spin-polarised): 11 min on 16 vCPUs (Intel Xeon).", "HSE06 DFPT permittivity and Born charges with their ground state (20 atoms, 24 k-points, further k-points of its own for the field's response, spin-polarised): 7.6 min on 32 vCPUs (Intel Xeon).", "Together these used 21 vCPU-hours."]}}